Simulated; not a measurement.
{"formula": "RbMnCl2F", "space_group": "P4/mmm", "property": "effective masses", "method": {"name": "r²SCAN+U without spin–orbit coupling or phonons, as the bare bands' conductivity masses, averaged over each edge's carriers at 300 K", "program": "The DFT code and BoltzTraP2 26.3.1"}, "notes": ["A carrier's mass is the harmonic mean over directions.", "The distance to the next band is the least at one k-point, among the states within 0.1 eV of the edge.", "The moments are held in their order, which a real crystal may have lost at 300 K. Another order, even of nearly the same energy, can halve or double a heavy mass.", "These masses can depend strongly on the U, and with the same U two codes differed by a quarter in one of our tests. Real carriers in such a crystal may hop as small polarons, which are left out.", "The remaining notes are on the crystal's structure and ground state.", "In our tests on five chlorides and bromides, the gap in r²SCAN with a U was up to 1.5 eV too narrow. We have tested no fluoride, whose gap may be several eV too narrow.", "r²SCAN+U can choose the wrong magnetic order, or give one to a crystal that really has none."], "caution": "Some of these results are doubtful; see the notes after them.", "values": {"electron_mass_mₑ": 0.44, "electron_masses_by_direction_mₑ": {"in the ab plane": 0.38, "along c": 0.62}, "electron_density_of_states_mass_mₑ": 0.44, "effective_density_of_conduction_states_at_300_K_per_cm3": 7.3e+18, "distance_to_the_next_conduction_band_of_its_spin_eV": 0.21, "hole_mass_mₑ": 4.6, "hole_masses_by_direction_mₑ": {"in the ab plane": 7.8, "along c": 2.5}, "hole_density_of_states_mass_mₑ": 13, "effective_density_of_valence_states_at_300_K_per_cm3": 1.2e+21, "distance_to_the_next_valence_band_of_its_spin_eV": 0.25}, "structure": {"cell": {"a": 5.211, "c": 4.121}, "sites": [["Rb", "1a", 0, 0, 0], ["Mn", "1d", 0.5, 0.5, 0.5], ["Cl", "2e", 0, 0.5, 0.5], ["F", "1c", 0.5, 0.5, 0]], "relaxed_in": "r²SCAN+U (U = 1.7 eV on Mn)", "starting_structure": "a calculated one from the Alexandria database"}, "ground_state": {"method": "r²SCAN+U", "program": "dft", "energy_above_hull_meV_per_atom": 14, "magnetic_order": "antiferromagnetic"}, "notes_on_the_results": {"notes": ["The magnetic cell is twice as large as the crystal's primitive cell. That folds the bands, so the next band can be the same one, brought from another wavevector."], "on_the_method": {"known_error": "We have no test on magnets or on bands as narrow as its holes', whose masses depend strongly on the functional and the U, and whose real carriers often hop as small polarons."}}, "run_times": {"this_property": ["r²SCAN+U single point with band energies, 6 runs (10 atoms, 192 k-points, spin-polarised): from 6 s (bands at 36 k-points) to 57 s (bands at 320 k-points) on 16 vCPUs, summing to 3.5 min.", "BoltzTraP2, band interpolation and Boltzmann transport (10 atoms, 8 bands, 399 irreducible k-points): 19 s on 4 vCPUs (AMD EPYC).", "Together these used 57 vCPU-minutes."]}}